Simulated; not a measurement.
{"formula": "FeS2O6", "space_group": "P-1", "property": "electronic permittivity and Born charges", "method": {"name": "HSE06 perturbation theory, with the ions held, on the structure from r²SCAN+U (U = 2.5 eV on Fe), in its magnetic order", "program": "dft", "known_error": "In our tests of HSE06 on 15 magnetic insulators, beside four in which it gave no value or didn't finish, the electronic permittivity was typically 6% from the measured one, and no crystal's mean error was much over 10%, except in two compounds of Eu, whose values were 20 and 51% too high."}, "notes": ["The indices and the reflectance, at normal incidence, hold well below the gap and above the vibrations, and the polarisability is by Clausius and Mossotti's relation. A single permittivity is a mean over directions, and the single index and the reflectance follow from the mean electronic permittivity. The principal indices are listed lowest first, and the birefringence is their spread.", "Tensors have x along a and y in the plane of a and b, and a Born tensor is that of the atom at its site's listed position, with a row for each direction of the field. An element's sites are numbered in the structure's order.", "The structure's stability wasn't tested in HSE06.", "The remaining notes are on the crystal's structure and ground state.", "In our tests on oxides, the gap in r²SCAN with a U missed measured ones by 0.5 eV on average, and was about as often too wide as too narrow.", "r²SCAN+U can choose the wrong magnetic order, or give one to a crystal that really has none."], "values": {"electronic_permittivity": 2.59, "refractive_index": 1.61, "principal_refractive_indices": [1.549, 1.616, 1.656], "birefringence": 0.107, "reflectance_below_the_gap": 0.054, "electronic_polarisability_Å3_per_formula_unit": 10.7, "electronic_permittivity_tensor": [[2.43, -0.02, 0.09], [-0.02, 2.69, -0.06], [0.09, -0.06, 2.63]], "born_charges_e": [{"site": "Fe", "mean": 2.56, "tensor": [[2.85, 0.21, 0], [-0.14, 2.51, 0.26], [0.05, 0.01, 2.32]]}, {"site": "S1", "mean": 2.6, "tensor": [[1.44, 0.08, 0.28], [0.19, 3.42, -0.38], [0.24, 0.24, 2.93]]}, {"site": "S2", "mean": 3.79, "tensor": [[4.0, -0.57, 0.4], [0.4, 3.54, -0.14], [-0.41, -0.55, 3.84]]}, {"site": "O1", "mean": -1.57, "tensor": [[-0.64, -0.12, -0.08], [0.39, -2.02, -0.73], [0.31, -0.9, -2.04]]}, {"site": "O2", "mean": -1.26, "tensor": [[-0.73, -0.16, 0.13], [-0.96, -2.31, 0.55], [0.29, 0.25, -0.73]]}, {"site": "O3", "mean": -1.52, "tensor": [[-2.37, 0.32, 0.51], [0.1, -0.96, -0.07], [0.74, -0.11, -1.22]]}, {"site": "O4", "mean": -1.36, "tensor": [[-1.05, -0.1, -0.1], [-0.23, -1.61, -0.72], [-0.02, -0.38, -1.42]]}, {"site": "O5", "mean": -1.65, "tensor": [[-0.98, 0.22, -0.34], [0.21, -1.7, 1.09], [-0.47, 1.25, -2.26]]}, {"site": "O6", "mean": -1.6, "tensor": [[-2.51, 0.11, -0.77], [0.07, -0.88, 0.14], [-0.73, 0.2, -1.42]]}]}, "structure": {"cell": {"a": 6.4, "b": 6.517, "c": 6.79, "alpha": 94.1, "beta": 113.14, "gamma": 90.17}, "sites": [["Fe", "2i", 0.1126, 0.3531, 0.2089], ["S", "2i", 0.0712, 0.8602, 0.2977], ["S", "2i", 0.3385, 0.6282, 0.6704], ["O", "2i", 0.0383, 0.6727, 0.144], ["O", "2i", 0.1678, 0.0292, 0.2264], ["O", "2i", 0.2036, 0.7051, 0.7891], ["O", "2i", 0.2457, 0.4326, 0.5461], ["O", "2i", 0.3372, 0.7906, 0.5126], ["O", "2i", 0.4228, 0.3817, 0.1864]], "relaxed_in": "r²SCAN+U (U = 2.5 eV on Fe)", "starting_structure": "a calculated one from the Alexandria database"}, "ground_state": {"method": "r²SCAN+U", "program": "dft", "energy_above_hull_meV_per_atom": 71, "magnetic_order": "antiferromagnetic"}, "run_times": {"this_property": ["HSE06 single point (36 atoms, 6 k-points, spin-polarised): 7.6 min on 16 vCPUs (AMD EPYC).", "HSE06 DFPT permittivity and Born charges with their ground state (36 atoms, 6 k-points, further k-points of its own for the field's response, spin-polarised): 5.9 min on 32 vCPUs (AMD EPYC).", "Together these used 5.2 vCPU-hours."]}}